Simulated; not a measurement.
{"series": "Rh(acac)* → Rh(CH3C(O)CHC(CH2)O)* + H* (acac is acetylacetonate, C5H7O2), on the clean faces of conductors", "what_changes": "the face", "about": "These values are gathered from the members' own records, and the series may have further members that aren't given here. A pair of members is compared in the methods that have both. The methods disagree on it if two put it in opposite orders, each by more than any stated margin, and it's otherwise too close to tell if one is within that margin. Signs are counted likewise. A percentage is null where the mean size is within the margin. Agreement between methods doesn't show that they're right.", "quantities": [{"quantity": "the reaction's energy, in eV", "methods_and_checks": ["Plane-wave PAW DFT. rev-vdW-DF2 made the structures and vibrations, from starts that learned potentials proposed, and r²SCAN+rVV10, optB88-vdW and RPBE are single points on those structures. optB88-vdW is close kin to rev-vdW-DF2, so their agreement shows little, and RPBE has no dispersion, so it binds large fragments too weakly. A star marks what is adsorbed. Each fragment is alone in its cell on a clean face, where a film that grows is crowded and rough. Energies are electronic, with no zero-point energy unless they say so. Against 9 binding energies of H, O and small molecules on Ru, Rh and Ir, derived from measurements, the mean absolute error was 0.33 eV (29% of the mean size) in rev-vdW-DF2, 0.49 (43%) in r²SCAN+rVV10, 0.33 (29%) in optB88-vdW and 0.29 (25%) in RPBE. In rev-vdW-DF2, all of them were too strong. RPBE's error is mostly that of NH₃ and two alkanes, which it binds too weakly or not at all. In rev-vdW-DF2, 7 differences between them of over 0.2 eV (0.61 on average) were 25% off, and 100% had the right sign. So rev-vdW-DF2 missed our pass mark (0.2 eV and 25%, with differences under 50% off and 85% right in sign). Trends between faces are barely tested. No measured case had a halogen, a precursor or a large ligand, or was on Mo or a compound. In all 26 whole reactions that were checked against tabulated enthalpies (of metal halides, carbonyls and RuO₄), all four methods put the way from the gaseous precursor to the film too far uphill, by a mean 1.6 to 1.9 eV a molecule (47% to 57% of the mean size). Their spread doesn't show this error, and how it's shared among the steps is unknown."], "members": [{"member": "MnP-type RhSi(011)", "rev-vdW-DF2": 0.59, "r²SCAN+rVV10": 0.53, "optB88-vdW": 0.5, "RPBE": 0.42}, {"member": "Rh(100)", "rev-vdW-DF2": -0.39, "r²SCAN+rVV10": -0.46, "optB88-vdW": -0.33, "RPBE": -0.24}, {"member": "Rh(111)", "rev-vdW-DF2": -0.53, "r²SCAN+rVV10": -0.7, "optB88-vdW": -0.42, "RPBE": -0.15}, {"member": "Rh(211)", "rev-vdW-DF2": -0.56, "r²SCAN+rVV10": -0.66, "optB88-vdW": -0.5, "RPBE": -0.29}], "agreement": {"margin": 0.05, "all methods but RPBE": {"on_each_member's_sign": {"agree": 4, "disagree": 0}, "on_each_pair's_order": {"agree": 5, "disagree": 0, "too_close_to_tell": 1}}, "all methods": {"on_each_member's_sign": {"agree": 4, "disagree": 0}, "on_each_pair's_order": {"agree": 3, "disagree": 1, "too_close_to_tell": 2}}, "r²SCAN+rVV10 against rev-vdW-DF2": {"on_each_member's_sign": {"agree": 4, "disagree": 0}, "on_each_pair's_order": {"agree": 5, "disagree": 0, "too_close_to_tell": 1}, "mean_difference": -0.1, "mean_absolute_difference_as_percent_of_the_mean_size": 19.3, "mean_absolute_difference_in_changes_between_members_as_percent_of_their_mean_size": 10.0}, "optB88-vdW against rev-vdW-DF2": {"on_each_member's_sign": {"agree": 4, "disagree": 0}, "on_each_pair's_order": {"agree": 5, "disagree": 0, "too_close_to_tell": 1}, "mean_difference": 0.035, "mean_absolute_difference_as_percent_of_the_mean_size": 15.5, "mean_absolute_difference_in_changes_between_members_as_percent_of_their_mean_size": 16.7}, "RPBE against rev-vdW-DF2": {"on_each_member's_sign": {"agree": 4, "disagree": 0}, "on_each_pair's_order": {"agree": 3, "disagree": 1, "too_close_to_tell": 2}, "mean_difference": 0.158, "mean_absolute_difference_as_percent_of_the_mean_size": 46.9, "mean_absolute_difference_in_changes_between_members_as_percent_of_their_mean_size": 49.3}}}, {"quantity": "the barrier, as the rise from the reactants to the highest of them, the top and the products, in eV", "methods_and_checks": ["Plane-wave PAW DFT. rev-vdW-DF2 made the structures and vibrations, from starts that learned potentials proposed, and r²SCAN+rVV10, optB88-vdW and RPBE are single points on those structures. optB88-vdW is close kin to rev-vdW-DF2, so their agreement shows little, and RPBE has no dispersion, so it binds large fragments too weakly. A star marks what is adsorbed. Each fragment is alone in its cell on a clean face, where a film that grows is crowded and rough. Energies are electronic, with no zero-point energy unless they say so. Against 15 barriers of small molecules on Ru, Rh, Ir and NiAl, derived from measurements (three are those of functionals that match molecular beams, one of them RPBE), the mean absolute error was 0.41 eV (46% of the mean size) in rev-vdW-DF2, 0.50 (55%) in r²SCAN+rVV10, 0.35 (39%) in optB88-vdW and 0.16 (18%) in RPBE. On average rev-vdW-DF2 put the 7 from the gas 0.56 eV (77%) too low, the 5 splittings on the surface 0.29 eV (31%) too low and the 3 recombinations 0.28 eV (22%) too high. In rev-vdW-DF2, 29 differences between them of over 0.2 eV (0.87 on average) were 58% off, and 86% had the right sign. So rev-vdW-DF2 missed our pass mark (0.2 eV and 25%, with differences under 50% off and 85% right in sign). RPBE met it. Trends between faces are barely tested. No measured case had a halogen, a precursor or a large ligand, or was on Mo or a silicide. In all 26 whole reactions that were checked against tabulated enthalpies (of metal halides, carbonyls and RuO₄), all four methods put the way from the gaseous precursor to the film too far uphill, by a mean 1.6 to 1.9 eV a molecule (47% to 57% of the mean size). Their spread doesn't show this error, and how it's shared among the steps is unknown."], "members": [{"member": "MnP-type RhSi(011)", "rev-vdW-DF2": 0.59, "r²SCAN+rVV10": 0.53, "optB88-vdW": 0.55, "RPBE": 0.54}, {"member": "Rh(100)", "rev-vdW-DF2": 0.3, "r²SCAN+rVV10": 0.26, "optB88-vdW": 0.32, "RPBE": 0.34}, {"member": "Rh(111)", "rev-vdW-DF2": 0.35, "r²SCAN+rVV10": 0.29, "optB88-vdW": 0.46, "RPBE": 0.61}, {"member": "Rh(211)", "rev-vdW-DF2": 0.42, "r²SCAN+rVV10": 0.42, "optB88-vdW": 0.51, "RPBE": 0.55}], "agreement": {"margin": 0.05, "all methods but RPBE": {"on_each_member's_sign": {"agree": 4, "disagree": 0}, "on_each_pair's_order": {"agree": 3, "disagree": 0, "too_close_to_tell": 3}}, "all methods": {"on_each_member's_sign": {"agree": 4, "disagree": 0}, "on_each_pair's_order": {"agree": 2, "disagree": 2, "too_close_to_tell": 2}}, "r²SCAN+rVV10 against rev-vdW-DF2": {"on_each_member's_sign": {"agree": 4, "disagree": 0}, "on_each_pair's_order": {"agree": 5, "disagree": 0, "too_close_to_tell": 1}, "mean_difference": -0.04, "mean_absolute_difference_as_percent_of_the_mean_size": 9.6, "mean_absolute_difference_in_changes_between_members_as_percent_of_their_mean_size": 21.3}, "optB88-vdW against rev-vdW-DF2": {"on_each_member's_sign": {"agree": 4, "disagree": 0}, "on_each_pair's_order": {"agree": 3, "disagree": 0, "too_close_to_tell": 3}, "mean_difference": 0.045, "mean_absolute_difference_as_percent_of_the_mean_size": 15.7, "mean_absolute_difference_in_changes_between_members_as_percent_of_their_mean_size": 55.3}, "RPBE against rev-vdW-DF2": {"on_each_member's_sign": {"agree": 4, "disagree": 0}, "on_each_pair's_order": {"agree": 2, "disagree": 2, "too_close_to_tell": 2}, "mean_difference": 0.095, "mean_absolute_difference_as_percent_of_the_mean_size": 28.9, "mean_absolute_difference_in_changes_between_members_as_percent_of_their_mean_size": 108.5}}}]}